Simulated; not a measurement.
{"formula": "Sr2YTaO6", "space_group": "I4/m", "property": "relaxed structure and formation energy", "method": {"name": "r²SCAN", "program": "dft", "known_error": "On oxides and halides in our tests, it missed measured formation enthalpies by 0.07 eV per atom and volumes by 1% on average. Its competing phases and elements may have used any of our builds. Put on one zero, their energies agreed within 0.13 meV per atom in nine of ten, but about one magnetic run in fifty ended in another state."}, "notes": ["A learned potential took the relaxation's first steps, and DFT finished it. No distortion of lower symmetry was looked for, except any that an order of spins or orbitals brings, so the crystal may be unstable against one.", "The values with spin–orbit coupling rest on a further run, with no atom moved. All the others leave it out.", "The hull is built from a list of measured and predicted phases of these elements, in the same method. Most of those were relaxed by a learned potential and then loosely by DFT, which in a few left the potential's cell as it was.", "In our tests the cohesive energies of 22 transition metals missed by 0.4 eV per atom on average, and a compound carries its elements' errors in proportion.", "A label such as O1 counts that element's sites, in the structure's order.", "The formation energy is relative to fcc Sr (ferromagnetic in r²SCAN, unlike the real metal; the moments lower that metal by about 8 meV per Sr atom), hcp Y (ferromagnetic in r²SCAN, unlike the real metal; the moments lower that metal by about 40 meV per Y atom), bcc Ta and O₂ molecules.", "A real form can lie above another if it is made at high pressure or temperature. DFT can also misrank two forms, as r²SCAN puts rutile above anatase, and hcp Co above bcc.", "In a wide-gap oxide of Ti, V, Nb, Ta, Mo or W, the gap in r²SCAN is typically 0 to 15% below the measured edge of absorption, by our tests."], "caution": "Some of these results are doubtful; see the notes after them.", "structure": {"cell": {"a": 5.795, "c": 8.411}, "sites": [["Sr", "4d", 0, 0.5, 0.25], ["Y", "2a", 0, 0, 0], ["Ta", "2b", 0, 0, 0.5], ["O", "4e", 0, 0, 0.2633], ["O", "8h", 0.2029, 0.3278, 0]], "relaxed_in": "r²SCAN", "before_relaxation": {"source": "a calculated one from the Materials Project", "space_group": "I4/m", "cell": {"a": 5.789, "c": 8.397}, "sites": [["Sr", "4d", 0, 0.5, 0.25], ["Y", "2a", 0, 0, 0], ["Ta", "2b", 0, 0, 0.5], ["O", "4e", 0, 0, 0.2632], ["O", "8h", 0.2038, 0.3266, 0]]}}, "values": {"formation_energy_eV_per_atom": -3.454, "energy_above_hull_meV_per_atom": 16, "cohesive_energy_eV_per_atom": 6.73, "band_gap_eV": 4.44, "gap_is_direct": false, "least_direct_gap_eV": 4.49, "density_g_per_cm3": 6.36, "volume_Å3_per_atom": 14.12, "magnetic_order": "none", "formation_energy_with_spin_orbit_eV_per_atom": -3.453, "band_gap_with_spin_orbit_eV": 4.36, "least_direct_gap_with_spin_orbit_eV": 4.38, "dimensions_of_bonding": 3, "is_polar": false, "nearest_neighbours_Å": {"Ta–O": 1.99, "Y–O": 2.21, "Sr–O": 2.61}, "neighbours": {"Sr": "12 O (4 at 2.61, 4 at 2.90 and 4 at 3.32 Å) [distorted SrO₁₂ cuboctahedron]", "Y": "6 O (2 at 2.21 and 4 at 2.23 Å) [YO₆ octahedron]", "Ta": "6 O at 1.99 Å [TaO₆ octahedron]", "O1": "1 Ta at 1.99 Å, 1 Y at 2.21 Å and 4 Sr at 2.90 Å", "O2": "1 Ta at 1.99 Å, 1 Y at 2.23 Å and 4 Sr (2 at 2.61 and 2 at 3.32 Å)"}, "shortest_distances_of_other_pairs_Å": {"Sr–Y": 3.58, "Sr–Ta": 3.58}, "lowest_mixture_of_other_formulas": [{"formula": "Sr4Ta2O9", "space_group": "P2_1/c", "share_of_atoms": 0.75, "formation_energy_eV_per_atom": -3.276, "structure_is_from": "Alexandria"}, {"formula": "Y2O3", "space_group": "Ia-3", "share_of_atoms": 0.25, "formation_energy_eV_per_atom": -3.871, "structure_is_from": "the Materials Project"}], "energy_above_that_mixture_meV_per_atom": -29}, "measured": ["Measured on Sr2YTaO6 (P21/c): band gap 4.7 eV (powder, diffuse reflectance).", "Measured on Sr2YTaO6 (P21/c): optical gap 4.7 eV (at room temperature, from the onset of optical absorption).", "Measured on Sr2YTaO6 (P21/c): volume 14.04 Å³/atom (293 K, diffraction)."], "notes_on_the_results": {"notes": ["Through its 12 O, Sr shares faces with 6 Sr, 4 Y and 4 Ta, and corners with 12 Sr. Through its 6 O, Y shares faces with 8 Sr, and corners with 6 Ta. Through its 6 O, Ta shares faces with 8 Sr, and corners with 6 Y.", "The crystal lies 16 meV per atom above another structure of this formula, a measured one (COD 2100266) in space group P2_1/c. That structure has a formation energy of −3.470 eV per atom and 14.1 Å³ per atom, and is listed with 20 atoms in its primitive cell. On its own mesh of k-points, that structure's gap is 4.4 eV in r²SCAN.", "The relaxed crystal is itself among the listed phases, one from the Materials Project, and the Materials Project or the COD lists a sample in its space group.", "No moments survive from a start with parallel spins.", "The band gap is indirect, from the zone-boundary point k = (0.5, 0, 0.5) to Γ. The least direct gap lies at a point near k = (0.23, 0.25, 0). Here k is in the reciprocal axes of the conventional cell."]}, "run_times": {"relaxation_and_ground_state": ["r²SCAN single point, 3 runs (10 atoms): from 4 s (4×4×4 k-mesh) to 9 s (300 k-points) on 4 vCPUs (Intel Xeon 6975P-C), summing to 18 s.", "r²SCAN relaxation (10 atoms, 4×4×4 k-mesh, 4 steps): 8 s on 4 vCPUs (Intel Xeon 6975P-C).", "r²SCAN single point with band energies (10 atoms, 4×4×4 k-mesh, bands at 76 k-points): 9 s on 16 vCPUs (Intel Xeon).", "r²SCAN single point with band energies, 2 runs (10 atoms, 4×4×4 k-mesh): 4 s (bands at 15 k-points) and 7 s (bands at 46 k-points) on 4 vCPUs.", "r²SCAN+SOC single point with band energies (10 atoms, 4×4×4 k-mesh, bands at 10 k-points): 20 s on 4 vCPUs (Intel Xeon Platinum 8259CL).", "Together these used 6.2 vCPU-minutes."]}}